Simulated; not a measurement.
{"formula": "EuPb2Bi", "space_group": "P4/mmm", "property": "Bader charges", "method": {"name": "r²SCAN+rVV10, with Bader's analysis of the density", "program": "our DFT code", "known_error": "In our tests on over 100 crystals, our DFT code's and VASP's mean charges of an element differed by 0.01 e in the median, and by about 0.3 e at most, in perchlorates, where our DFT code's match a calculation with all the electrons."}, "notes": ["A Bader charge is not an oxidation state: in a salt it's usually smaller, and in an alloy it also counts how the atoms share the space.", "Our own script averages the atoms' charges, and gives any maximum of the density on a bond between two like atoms of a non-metal or metalloid to those atoms.", "Electrons between the atoms, as in an electride, count as an atom's unless the density has a maximum there.", "The values leave out spin–orbit coupling.", "The remaining notes are on the crystal's structure and ground state.", "r²SCAN puts Eu's filled 4f levels too high, which narrows the gap of a compound of divalent Eu or closes it, and its volume can be 5% too small."], "caution": "The crystal's structure or ground state is in some doubt; see the notes after the results.", "structure": {"cell": {"a": 4.835, "c": 5.107}, "sites": [["Eu", "1a", 0, 0, 0], ["Pb", "2e", 0, 0.5, 0.5], ["Bi", "1c", 0.5, 0.5, 0]], "relaxed_in": "r²SCAN+rVV10", "starting_structure": "a calculated one from the Alexandria database"}, "values": {"mean_charges_e": {"Eu": 1.23, "Pb": -0.28, "Bi": -0.67}, "mean_basin_volumes_Å3": {"Eu": 21.5, "Pb": 31.4, "Bi": 35.1}}, "ground_state": {"method": "r²SCAN+rVV10", "program": "our DFT code", "energy_above_hull_meV_per_atom": 12, "magnetic_order": "antiferromagnetic"}, "notes_on_the_results": {"notes": ["The remaining notes are on the crystal's structure and ground state.", "r²SCAN+rVV10 can choose the wrong magnetic order in a metal."]}, "run_times": {"this_property": ["Our DFT code, r²SCAN+rVV10 single point with Bader charges (8 atoms, 384 k-points, spin-polarised): 23 s on 16 vCPUs (Intel Xeon)."]}}